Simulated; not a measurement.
{"material": "Sb on H-terminated diamond(111)", "family": "contacts to diamond", "design": {"semiconductor": "diamond", "face": "(111)", "contact": "Sb", "termination": "H"}, "name": "Sb on H-terminated diamond(111)", "semiconductor": "diamond", "semiconductor_face": "(111)", "contact": "Sb", "contact_structure": "arsenic type", "contact_space_group": "R-3m", "spin": "none, so any magnetic order is left out", "terminating_element": "H", "segregated_element": null, "method": "Periodic cells of alternating semiconductor and contact, each with two interfaces and its own orientation of the contact, which takes the strain. The learned potential PET-MAD chose each cell's endings and arrangement. Our DFT code then relaxed all but the semiconductor's middle in r²SCAN (PAW, 480 eV). A barrier joins r²SCAN's Fermi level to the bulk's HSE06 band edges through the electrostatic potential in that middle, with spin–orbit coupling in the valence edge. It and the interface energy are means of the cell's two interfaces. The interface energy is against the bulk semiconductor and the strained contact, whose strain energy is the learned potential's, at the chemical potentials given, which are in the middle of any range that is left free, and against the pure element for any added atoms. That with no reservoir has each cell at the potentials that favour it least, of those that the two crystals allow. A relaxation has settled once its forces are under 0.12 eV/Å and the next step promises under 0.03 eV, or once they are under 0.35 eV/Å and two steps have gained under 0.03 eV.", "check_against_measurements": {"summary": "This method failed its comparison with measurements on such contacts. Against published hole barriers of 38 contacts on bare or terminated diamond, it was 0.62 eV off (root mean square), and 0.31 eV too high on average. The difference between two contacts or terminations was 0.66 eV off, which ties with the 0.67 eV of predicting none. Compounds and interface energies are unchecked. That comparison came before terminated faces were made to keep their order, and a rerun of most of those cases was no better. The calculated gap is 5.30 eV, against a measured 5.47 (as quoted by Baumann and Nemanich, Journal of Applied Physics 83, 2072, 1998). So these values are this method's, and aren't known to be a real contact's.", "properties": {}}, "notes": ["with one cell, the barrier is that of the arrangement found, and another search could give a different one", "the interface energy includes the added atoms' binding, against their own gas or crystal, so it can be negative", "every interface is clean and at 0 K; the search lets the outer 3 to 4 Å of each crystal mix, which for a reactive metal can take up most or all of the contact, as that may be only 11 Å thick", "the search is short and can miss the lowest arrangement, and the barriers have no image lowering or band bending", "the k-mesh is shifted to leave out the zone's centre, so states at a band's very edge aren't sampled; a negative barrier means that the Fermi level lies in the band, and its size is rough", "VASP supplied the band edges' small steps from the k-mesh to the true extrema, and the spin–orbit shift", "each face has one terminating atom for each of its outer atoms, and the search favoured arrangements that keep that layer on it under the contact"], "caution": "Some of these results are doubtful; see the notes after them.", "electron_barrier_eV": 4.82, "hole_barrier_eV": 0.48, "hse06_band_gap_eV": 5.3, "interface_energy_J_per_m2": -0.85, "interface_energy_with_no_reservoir_J_per_m2": -0.85, "values_are": "means over the cells", "cells_without_a_result": 0, "barrier_standard_error_eV": 0.14, "barrier_standard_error_is": "from the 0.14 eV by which such a contact's cells usually scatter", "chemical_potentials_against_the_elements_eV": {"C": 0.0, "Sb": 0.0}, "cells": [{"contact_face": "(0001)", "contact_strains_percent": [0.5, 0.5], "area_angstrom2": 32.9, "formula": "C120H12Sb16", "electron_barrier_eV": 4.82, "hole_barrier_eV": 0.48, "interface_energy_J_per_m2": -0.85, "k_mesh": [6, 4, 1], "largest_force_eV_per_angstrom": 0.064, "relaxation_settled": true, "thickest_mixed_layer_angstrom": 0.0, "contact_atoms": 16, "contact_atoms_over_3.6_angstrom_from_the_semiconductors": 16, "structure_from_the_learned_potential": {"lattice_angstrom": [[0.0, 4.361, 0.0], [-7.553, 0.0, 0.0], [1.252, 0.701, 40.903]], "species": ["Sb", "Sb", "Sb", "Sb", "H", "H", "H", "H", "H", "H", "C", "C", "C", "C", "C", "C", "C", "C", "C", "C", "C", "C", "C", "C", "C", "C", "C", "C", "C", "C", "C", "C", "C", "C", "C", "C", "C", "C", "C", "C", "C", "C", "C", "C", "C", "C", "C", "C", "C", "C", "C", "C", "C", "C", "C", "C", "C", "C", "C", "C", "C", "C", "C", "C", "C", "C", "C", "C", "C", "C", "C", "C", "C", "C", "C", "C", "C", "C", "C", "C", "C", "C", "C", "C", "C", "C", "C", "C", "C", "C", "C", "C", "C", "C", "C", "C", "C", "C", "C", "C", "C", "C", "C", "C", "C", "C", "C", "C", "C", "C", "C", "C", "C", "C", "C", "C", "C", "C", "C", "C", "C", "C", "C", "C", "C", "C", "C", "C", "C", "C", "H", "H", "H", "H", "H", "H", "Sb", "Sb", "Sb", "Sb", "Sb", "Sb", "Sb", "Sb", "Sb", "Sb", "Sb", "Sb"], "cartesian_positions_angstrom": [[-6.281, 4.275, -16.434], [-2.505, 2.096, -16.434], [-7.542, 2.096, -14.94], [-3.765, 4.277, -14.94], [0.001, 4.359, -11.612], [-3.773, 2.178, -11.609], [-5.03, -0.001, -11.6], [-2.52, 4.361, -11.609], [-6.302, 2.182, -11.606], [-1.256, 2.178, -11.609], [-0.0, 4.362, -10.511], [-3.775, 2.179, -10.508], [-5.036, -0.002, -10.502], [-6.299, 2.182, -10.507], [-2.517, 4.36, -10.51], [-1.258, 2.177, -10.509], [-6.296, 0.728, -10.022], [-7.556, 2.91, -10.02], [-2.515, 2.906, -10.026], [-5.036, 2.903, -10.024], [-3.775, 0.725, -10.023], [-1.259, 0.724, -10.02], [-0.001, 2.908, -8.477], [-6.295, 0.727, -8.478], [-2.518, 2.905, -8.481], [-3.779, 0.729, -8.478], [-5.034, 2.91, -8.479], [-1.257, 0.728, -8.475], [-6.295, 3.634, -7.965], [-5.037, 1.457, -7.965], [-1.261, 3.634, -7.967], [-2.518, 1.453, -7.964], [-3.774, 3.636, -7.968], [-7.552, 1.456, -7.962], [-6.292, 3.633, -6.423], [-5.032, 1.459, -6.423], [-1.261, 3.634, -6.424], [-2.52, 1.453, -6.421], [-3.776, 3.64, -6.425], [-7.554, 1.452, -6.42], [-7.553, -0.004, -5.911], [-6.294, 2.18, -5.91], [-1.261, 2.18, -5.912], [-5.036, 0.004, -5.912], [-3.775, 2.188, -5.907], [-2.517, 4.361, -5.906], [-6.295, 2.177, -4.37], [-7.555, -0.0, -4.371], [-5.034, 0.001, -4.371], [-2.518, 0.0, -4.365], [-3.777, 2.182, -4.367], [-1.257, 2.181, -4.372], [-3.776, 0.728, -3.854], [-5.038, 2.907, -3.855], [-1.259, 0.728, -3.854], [-2.516, 2.907, -3.854], [-6.295, 0.724, -3.854], [-7.552, 2.906, -3.854], [-3.777, 0.727, -2.313], [-5.036, 2.907, -2.313], [-1.259, 0.727, -2.313], [-2.518, 2.907, -2.313], [-6.294, 0.727, -2.313], [-7.553, 2.907, -2.313], [-2.518, 1.454, -1.799], [-3.777, 3.634, -1.799], [0.0, 1.454, -1.799], [-1.259, 3.634, -1.799], [-5.036, 1.454, -1.799], [-6.294, 3.634, -1.799], [-2.518, 1.454, -0.257], [-3.777, 3.634, -0.257], [0.0, 1.454, -0.257], [-1.259, 3.634, -0.257], [-5.036, 1.454, -0.257], [-6.294, 3.634, -0.257], [-1.259, 2.18, 0.257], [-2.518, 4.361, 0.257], [-6.294, 2.18, 0.257], [0.0, 4.361, 0.257], [-3.777, 2.18, 0.257], [-5.036, 4.361, 0.257], [-1.259, 2.18, 1.799], [-2.518, 4.361, 1.799], [-6.294, 2.18, 1.799], [0.0, 4.361, 1.799], [-3.777, 2.18, 1.799], [-5.036, 4.361, 1.799], [0.0, 2.907, 2.313], [-1.259, 0.727, 2.313], [-5.036, 2.907, 2.313], [-6.294, 0.727, 2.313], [-2.518, 2.907, 2.313], [-3.777, 0.727, 2.313], [0.003, 2.908, 3.853], [-1.256, 0.728, 3.854], [-5.035, 2.908, 3.854], [-6.294, 0.726, 3.854], [-2.515, 2.91, 3.856], [-3.776, 0.728, 3.855], [-2.515, 1.455, 4.367], [-7.55, 1.456, 4.366], [-1.254, 3.635, 4.363], [-6.294, 3.634, 4.364], [-3.776, 3.634, 4.366], [-5.037, 1.456, 4.367], [-7.555, 1.451, 5.907], [-1.259, 3.63, 5.904], [-2.518, 1.453, 5.908], [-3.776, 3.632, 5.907], [-6.297, 3.633, 5.903], [-5.039, 1.449, 5.909], [-1.259, 2.179, 6.42], [-6.297, 2.18, 6.419], [-5.037, 4.355, 6.419], [-2.516, -0.001, 6.417], [-0.002, 4.358, 6.418], [-3.779, 2.178, 6.418], [-0.003, -0.0, 7.964], [-6.298, 2.182, 7.966], [-5.04, 4.36, 7.963], [-2.52, -0.0, 7.963], [-1.26, 2.179, 7.966], [-3.781, 2.179, 7.964], [-6.298, 0.728, 8.447], [-0.004, 2.907, 8.449], [-2.521, 2.905, 8.442], [-5.038, 2.907, 8.448], [-3.78, 0.725, 8.446], [-1.262, 0.726, 8.454], [-6.295, 0.733, 9.546], [-2.525, 2.9, 9.54], [-0.015, 2.902, 9.548], [-3.783, 0.72, 9.545], [-5.043, 2.905, 9.548], [-1.26, 0.722, 9.554], [-1.249, 2.804, 12.893], [-5.024, 0.625, 12.898], [-2.503, 0.626, 14.387], [-6.284, 2.808, 14.388], [-7.541, 0.621, 16.711], [-3.764, 2.802, 16.709], [-5.023, 0.624, 18.194], [-1.247, 2.804, 18.195], [-6.287, 2.801, 20.667], [-2.51, 0.619, 20.667], [-3.768, 2.802, 22.151], [-7.545, 0.624, 22.151]]}, "structure_relaxed_in_r2scan": {"lattice_angstrom": [[0.0, 4.361, 0.0], [-7.553, 0.0, 0.0], [1.27, 0.702, 40.901]], "species": ["Sb", "Sb", "Sb", "Sb", "H", "H", "H", "H", "H", "H", "C", "C", "C", "C", "C", "C", "C", "C", "C", "C", "C", "C", "C", "C", "C", "C", "C", "C", "C", "C", "C", "C", "C", "C", "C", "C", "C", "C", "C", "C", "C", "C", "C", "C", "C", "C", "C", "C", "C", "C", "C", "C", "C", "C", "C", "C", "C", "C", "C", "C", "C", "C", "C", "C", "C", "C", "C", "C", "C", "C", "C", "C", "C", "C", "C", "C", "C", "C", "C", "C", "C", "C", "C", "C", "C", "C", "C", "C", "C", "C", "C", "C", "C", "C", "C", "C", "C", "C", "C", "C", "C", "C", "C", "C", "C", "C", "C", "C", "C", "C", "C", "C", "C", "C", "C", "C", "C", "C", "C", "C", "C", "C", "C", "C", "C", "C", "C", "C", "C", "C", "H", "H", "H", "H", "H", "H", "Sb", "Sb", "Sb", "Sb", "Sb", "Sb", "Sb", "Sb", "Sb", "Sb", "Sb", "Sb"], "cartesian_positions_angstrom": [[-6.282, 4.28, -16.402], [-2.506, 2.099, -16.402], [-7.534, 2.099, -14.89], [-3.758, 4.28, -14.89], [-0.0, 4.363, -11.62], [-3.776, 2.181, -11.618], [-5.036, 0.0, -11.618], [-2.518, 4.36, -11.62], [-6.294, 2.182, -11.619], [-1.259, 2.18, -11.618], [0.0, 4.362, -10.517], [-3.776, 2.181, -10.515], [-5.036, 0.0, -10.514], [-6.295, 2.181, -10.516], [-2.518, 4.361, -10.517], [-1.258, 2.18, -10.515], [-6.294, 0.728, -10.029], [-7.554, 2.909, -10.029], [-2.517, 2.908, -10.029], [-5.036, 2.907, -10.028], [-3.776, 0.727, -10.028], [-1.259, 0.727, -10.029], [0.0, 2.908, -8.48], [-6.295, 0.727, -8.48], [-2.518, 2.908, -8.479], [-3.777, 0.729, -8.479], [-5.035, 2.908, -8.479], [-1.258, 0.727, -8.48], [-6.295, 3.634, -7.967], [-5.037, 1.455, -7.967], [-1.258, 3.634, -7.967], [-2.517, 1.454, -7.967], [-3.777, 3.636, -7.967], [-7.553, 1.455, -7.967], [-6.294, 3.634, -6.425], [-5.035, 1.454, -6.424], [-1.258, 3.634, -6.425], [-2.518, 1.453, -6.424], [-3.777, 3.634, -6.424], [-7.554, 1.454, -6.424], [-7.553, 0.0, -5.91], [-6.294, 2.18, -5.911], [-1.26, 2.181, -5.911], [-5.036, 0.0, -5.91], [-3.776, 2.181, -5.91], [-2.517, 4.36, -5.91], [-6.294, 2.18, -4.368], [-7.554, -0.0, -4.368], [-5.035, -0.0, -4.369], [-2.518, -0.001, -4.368], [-3.776, 2.18, -4.368], [-1.259, 2.18, -4.369], [-3.776, 0.727, -3.854], [-5.035, 2.907, -3.855], [-1.26, 0.726, -3.854], [-2.517, 2.906, -3.854], [-6.294, 0.726, -3.855], [-7.554, 2.907, -3.855], [-3.777, 0.727, -2.313], [-5.036, 2.907, -2.313], [-1.259, 0.727, -2.313], [-2.518, 2.907, -2.313], [-6.294, 0.727, -2.313], [-7.553, 2.907, -2.313], [-2.518, 1.454, -1.799], [-3.777, 3.634, -1.799], [0.0, 1.454, -1.799], [-1.259, 3.634, -1.799], [-5.036, 1.454, -1.799], [-6.294, 3.634, -1.799], [-2.518, 1.454, -0.257], [-3.777, 3.634, -0.257], [0.0, 1.454, -0.257], [-1.259, 3.634, -0.257], [-5.036, 1.454, -0.257], [-6.294, 3.634, -0.257], [-1.259, 2.18, 0.257], [-2.518, 4.361, 0.257], [-6.294, 2.18, 0.257], [0.0, 4.361, 0.257], [-3.777, 2.18, 0.257], [-5.036, 4.361, 0.257], [-1.259, 2.18, 1.799], [-2.518, 4.361, 1.799], [-6.294, 2.18, 1.799], [0.0, 4.361, 1.799], [-3.777, 2.18, 1.799], [-5.036, 4.361, 1.799], [0.0, 2.907, 2.313], [-1.259, 0.727, 2.313], [-5.036, 2.907, 2.313], [-6.294, 0.727, 2.313], [-2.518, 2.907, 2.313], [-3.777, 0.727, 2.313], [-0.0, 2.907, 3.854], [-1.259, 0.727, 3.855], [-5.036, 2.906, 3.855], [-6.295, 0.726, 3.855], [-2.517, 2.907, 3.855], [-3.777, 0.727, 3.855], [-2.518, 1.454, 4.369], [-7.553, 1.454, 4.369], [-1.258, 3.634, 4.368], [-6.295, 3.634, 4.368], [-3.777, 3.633, 4.369], [-5.036, 1.453, 4.369], [-7.553, 1.452, 5.911], [-1.259, 3.633, 5.911], [-2.518, 1.453, 5.912], [-3.776, 3.633, 5.912], [-6.295, 3.633, 5.911], [-5.037, 1.453, 5.912], [-1.258, 2.179, 6.424], [-6.296, 2.18, 6.424], [-5.036, 4.36, 6.424], [-2.517, -0.001, 6.425], [-0.0, 4.359, 6.424], [-3.777, 2.179, 6.424], [-0.0, -0.0, 7.972], [-6.294, 2.18, 7.973], [-5.036, 4.36, 7.973], [-2.516, -0.0, 7.973], [-1.258, 2.179, 7.974], [-3.776, 2.179, 7.974], [-6.295, 0.726, 8.459], [0.001, 2.908, 8.461], [-2.517, 2.907, 8.459], [-5.035, 2.907, 8.462], [-3.776, 0.725, 8.46], [-1.258, 0.726, 8.462], [-6.294, 0.724, 9.562], [-2.515, 2.908, 9.562], [0.005, 2.908, 9.564], [-3.776, 0.728, 9.563], [-5.032, 2.908, 9.566], [-1.26, 0.729, 9.566], [-1.261, 2.803, 12.849], [-5.038, 0.622, 12.846], [-2.515, 0.623, 14.363], [-6.29, 2.803, 14.363], [-7.566, 0.621, 16.747], [-3.789, 2.801, 16.748], [-5.045, 0.621, 18.252], [-1.268, 2.802, 18.252], [-6.258, 2.801, 20.607], [-2.482, 0.621, 20.607], [-3.737, 2.802, 22.109], [-7.514, 0.621, 22.108]]}}], "notes_on_the_results": {"notes": ["at hole barriers under 0.59 eV the Fermi level is inside r²SCAN's own valence band, whose holes may hold the barrier up"]}, "run_times": ["structure search with the learned potential PET-MAD (148 atoms): 1,046 s on 16 vCPUs (AMD EPYC).", "r²SCAN relaxation in our DFT code (148 atoms): 129 s on 16 vCPUs (AMD EPYC).", "r²SCAN single point in our DFT code (148 atoms): 428 s on 16 vCPUs (Intel Xeon)."]}